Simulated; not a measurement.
{"fragment": "SiH2", "formula": "SiH2", "face": "Co(0001)", "about": "Part of a network of reactions for the thermal atomic layer deposition of Co on itself. The slab was cut from the crystal at rev-vdW-DF2's lattice (a = 2.478, c = 4.003 Å), and is 6.0 Å thick, with its lowest 50% of atoms held. It's a magnet in rev-vdW-DF2, with up to 1.7 μB on an atom, and the learned potentials that proposed its structures take no spin. In rev-vdW-DF2's tests of this slab with Cl, CO and an adatom, a finer k-mesh than the energies' moved an energy of adsorption by up to 0.02 eV (1.2%), a wider cell (where the site was the same) by 0.01 eV (0.7%), and more held layers by 0.02 eV (0.9%), where the percentages are of those energies' mean size. r²SCAN+rVV10 makes the clean slab a stronger magnet than rev-vdW-DF2 does (1.80 μB an atom against 1.67), and can stand apart on it: counted from CH₄ and H₂, it puts a C atom 0.67 eV higher, against at most 0.13 on the pure metals without spin.", "method": "Plane-wave PAW DFT. rev-vdW-DF2 made the structures and vibrations, from starts that learned potentials proposed, and r²SCAN+rVV10, optB88-vdW and RPBE are single points on those structures. optB88-vdW is close kin to rev-vdW-DF2, so their agreement shows little, and RPBE has no dispersion, so it binds large fragments too weakly. A star marks what is adsorbed. Each fragment is alone in its cell on a clean face, where a film that grows is crowded and rough. Energies are electronic, with no zero-point energy unless they say so. The slab is Co64, with its lowest 32 atoms held, in a cell of 0.85 nm² by 22.5 Å, with a dipole correction. Its k-mesh is 2×2 shifted for structures and 3×3 shifted for energies, which are extrapolated from a Gaussian smearing of 0.2 eV. Each energy had a search for lower electronic states. rev-vdW-DF2's also tested for a magnet, and the other methods have spin only where it found one. Free molecules and solids were relaxed in rev-vdW-DF2 too, in cells and meshes of their own, and each method has one cutoff for them and the slab. Atoms count as bonded within 1.22 times the sum of their covalent radii plus 0.1 Å, and hollows of different stacking aren't told apart. Wavenumbers are with the slab held still, so by the reduced mass the stretch of a bond to one of its atoms is too low, by up to about half where that atom is much the lighter.", "search": "The learned potential PET-MAD relaxed 32 starts, which were made by docking it at random sites. It then tried 16 changes to the lowest. Another learned potential relaxed 96 more starts. DFT relaxed 3 of the proposed structures.", "known_errors": ["Against 9 binding energies of H, O and small molecules on Ru, Rh and Ir, derived from measurements, the mean absolute error was 0.33 eV (29% of the mean size) in rev-vdW-DF2, 0.49 (43%) in r²SCAN+rVV10, 0.33 (29%) in optB88-vdW and 0.29 (25%) in RPBE. In rev-vdW-DF2, all of them were too strong. RPBE's error is mostly that of NH₃ and two alkanes, which it binds too weakly or not at all. In rev-vdW-DF2, 7 differences between them of over 0.2 eV (0.61 on average) were 25% off, and 100% had the right sign. So rev-vdW-DF2 missed our pass mark (0.2 eV and 25%, with differences under 50% off and 85% right in sign). Trends between faces are barely tested. No measured case had a halogen, a precursor or a large ligand, or was on Mo or a compound.", "A random 75 early fragments were searched again, about three times as hard and from another seed. In rev-vdW-DF2 that found a state over 0.1 eV lower (3% of a mean formation energy) in 6 of them, by at most 0.8 eV. The larger ones among them had had about 50 to 65 starts on PET-MAD, where later ones have 112."], "first_starts_that_became_something_else_on_PET-MAD": {"2 H* + Si*": 19, "SiH* + H*": 12}, "formation_energy_eV": {"reaction": "SiH4(g) → SiH2* + H2(g)", "rev-vdW-DF2": -1.33, "r²SCAN+rVV10": -1.19, "optB88-vdW": -1.17, "RPBE": -0.71, "range": "0.62 eV, 56% of their mean size (0.16 eV without RPBE)", "signs": "agree"}, "in_rev-vdW-DF2": {"bonded": "Si to 3 Co; H to 1 Co", "bonds_to_the_slab_Å": {"Si1–Co(s)": [2.21, 2.24, 2.25], "H3–Co(s)": [1.57]}, "own_bonds_Å": {"Si1–H2": 1.5, "Si1–H3": 1.8}, "bader_charge_e": 0.21, "bader_charges_e": {"Si1": 1.19, "H2": -0.61, "H3": -0.36}, "work_function_eV": {"clean": 5.21, "with_it": 4.93}, "d_band_centre_of_the_bonded_atoms_when_clean_eV": -1.39, "moment_of_the_cell_μB": {"clean": 106.89, "with_it": 105.01}, "largest_move_of_a_slab_atom_Å": 0.1, "wavenumbers_cm-1": "169 186 334 350 441 497 756 1646 2123", "poses_and_their_eV_above_it_on_the_structures_mesh": [["Si to 3 Co; H to 1 Co", 0.0], ["Si to 3 Co; H to 1 Co", 0.04]], "structure_Å": "Si1 0.00 0.00 1.68; H2 -0.04 0.02 3.17; H3 1.56 -0.90 1.60; Co(s) 1.30 -0.75 0.05; Co(s) -0.01 1.50 0.01; Co(s) -1.30 -0.75 0.01"}, "run_times": ["a search for a fragment's poses with the learned potential PET-MAD (67 atoms): 178 s on 16 vCPUs (AMD EPYC).", "relaxations with a learned potential, and not DFT (67 atoms): 13 s on one shared H100.", "rev-vdW-DF2 relaxation of a slab, 4 runs (64 to 67 atoms): 82 to 735 s each on 16 vCPUs (AMD EPYC, Intel Xeon).", "rev-vdW-DF2 single point on a slab, with a search for lower electronic states, 3 runs (64 to 67 atoms): 138 to 294 s each on 16 vCPUs (Intel Xeon).", "r²SCAN+rVV10 single point on a slab, with a search for lower electronic states, 2 runs (64 to 67 atoms): 241 to 425 s each on 16 vCPUs (AMD EPYC, Intel Xeon).", "optB88-vdW single point on a slab, with a search for lower electronic states, 2 runs (64 to 67 atoms): 178 to 277 s each on 16 vCPUs (AMD EPYC, Intel Xeon).", "RPBE single point on a slab, with a search for lower electronic states, 2 runs (64 to 67 atoms): 124 to 142 s each on 16 vCPUs (AMD EPYC).", "rev-vdW-DF2 force constants of an adsorbate by finite differences in the DFT code (67 atoms): 698 s on 16 vCPUs (Intel Xeon)."]}